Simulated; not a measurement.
{"formula": "Ba2MgH6", "space_group": "P-3m1", "property": "relaxed structure and formation energy", "method": {"name": "r²SCAN", "program": "dft", "known_error": "On compounds other than oxides and halides in our tests, it missed measured formation enthalpies by 0.06 eV per atom and volumes by 1.6% on average. Its competing phases and elements may have used one too. Put on one zero, their energies agreed within 0.13 meV per atom in nine of ten, but about one magnetic run in fifty ended in another state."}, "notes": ["A learned potential took the relaxation's first steps, and DFT finished it. No distortion of lower symmetry was looked for, except any that an order of spins or orbitals brings, so the crystal may be unstable against one.", "The hull is built from a list of measured and predicted phases of these elements, in the same method. Most of those were relaxed by a learned potential and then loosely by DFT, which in a few left the potential's cell as it was.", "The formation energy leaves out zero-point energy, which matters with so much hydrogen.", "The formation energy is relative to bcc Ba, hcp Mg and H₂ molecules.", "Our list of phases has no other structure of this formula, so none was compared.", "The gap in r²SCAN is typically 20 to 30% too narrow, by our tests."], "structure": {"cell": {"a": 5.694, "c": 4.519}, "sites": [["Ba", "2d", "1/3", "2/3", 0.2672], ["Mg", "1a", 0, 0, 0], ["H", "6i", 0.171, 0.829, 0.7751]], "relaxed_in": "r²SCAN", "before_relaxation": {"source": "a calculated one from the Materials Project", "space_group": "P-3m1", "cell": {"a": 5.718, "c": 4.538}, "sites": [["Ba", "2d", "1/3", "2/3", 0.267], ["Mg", "1a", 0, 0, 0], ["H", "6i", 0.1704, 0.8296, 0.7753]]}}, "values": {"formation_energy_eV_per_atom": -0.571, "energy_above_hull_meV_per_atom": 0, "cohesive_energy_eV_per_atom": 2.77, "band_gap_eV": 3.42, "gap_is_direct": false, "least_direct_gap_eV": 3.56, "density_g_per_cm3": 3.99, "volume_Å3_per_atom": 14.1, "magnetic_order": "none", "dimensions_of_bonding": 3, "is_polar": false, "nearest_neighbours_Å": {"Mg–H": 1.97, "Ba–H": 2.74}, "neighbours": {"Ba": "12 H (3 at 2.74, 3 at 2.80 and 6 at 2.85 Å) [BaH₁₂ anticuboctahedron]", "Mg": "6 H at 1.97 Å [MgH₆ octahedron, angles 84 to 96°]", "H": "1 Mg at 1.97 Å and 4 Ba (1 at 2.74, 1 at 2.80 and 2 at 2.85 Å)"}, "shortest_distances_of_other_pairs_Å": {"Ba–Mg": 3.5, "Ba–Ba": 3.9}, "lowest_mixture_of_other_formulas": [{"formula": "Ba6Mg7H26", "space_group": "Immm", "share_of_atoms": 0.619, "formation_energy_eV_per_atom": -0.494, "structure_is_from": "the Materials Project"}, {"formula": "BaH2", "space_group": "Pnma", "share_of_atoms": 0.381, "formation_energy_eV_per_atom": -0.637, "structure_is_from": "the Materials Project"}], "energy_above_that_mixture_meV_per_atom": -23}, "notes_on_the_results": {"notes": ["Through its 12 H, Ba shares faces with 8 Ba and 3 Mg, and corners with 6 Ba and 3 Mg. Through its 6 H, Mg shares faces with 6 Ba, and corners with 6 Ba.", "The relaxed crystal is itself among the listed phases, one from the Materials Project, and the Materials Project or the COD lists a sample in its space group.", "No moments survive from a start with parallel spins.", "The band gap is indirect, from a point near k = (0.3, 0, 0.04) to K. The least direct gap lies at Γ. Here k is in the reciprocal axes of the conventional cell."]}, "run_times": {"relaxation_and_ground_state": ["r²SCAN single point, 2 runs (9 atoms): 4 s (80 k-points, spin-polarised) and 6 s (384 k-points) on 4 vCPUs (AMD EPYC).", "r²SCAN relaxation (9 atoms, 80 k-points, 6 steps): 5 s on 4 vCPUs (AMD EPYC).", "r²SCAN single point with band energies, 3 runs (9 atoms, 80 k-points): from 5 s (bands at 11 k-points) to 8 s (bands at 76 k-points) on 4 vCPUs (AMD EPYC), summing to 20 s.", "Together these used 2.3 vCPU-minutes."]}}